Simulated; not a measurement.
{"formula": "Nb2CuSn", "space_group": "P4/mmm", "property": "Mössbauer parameters", "of": {"nucleus": "119Sn"}, "method": {"name": "r²SCAN", "program": "dft", "known_error": "In our tests its isomer shifts missed 27 measured ones by 0.12 mm/s on average, and its splittings were typically a quarter off, and too large for tin(II)."}, "notes": ["The parameters are for atoms at rest. Velocities are for the γ ray of 23.87 keV. The splitting has the sign of eQVzz, for the excited level's tabulated quadrupole moment Q of −132 mb (Stone, IAEA, INDC(NDS)-0833, 2021).", "The isomer shift is against CaSnO₃ or SnO₂, from the density at the nucleus by a straight line that is fitted to the measured shifts of 27 sites. How well it ranks similar crystals hasn't been tested.", "Spin–orbit coupling is left out, which can move the gradients at and beside Sn. In our tests it moved some heavy elements' by next to nothing, and Bi's in Bi₂Se₃ by over half."], "structure": {"cell": {"a": 3.954, "c": 4.387}, "sites": [["Nb", "2e", 0, 0.5, 0.5], ["Cu", "1a", 0, 0, 0], ["Sn", "1c", 0.5, 0.5, 0]], "relaxed_in": "r²SCAN", "starting_structure": "a calculated one from the Alexandria database"}, "values": {"sites": {"Sn": {"isomer_shift_mm_per_s": 1.46, "quadrupole_splitting_mm_per_s": 1.08, "Vzz_1e21_V_per_m2": -13.0, "asymmetry": 0, "Vzz_axis": "along c"}}}, "ground_state": {"method": "r²SCAN", "program": "dft", "energy_above_hull_meV_per_atom": 67, "magnetic_order": "none"}, "notes_on_the_results": {"notes": ["By Löwdin's projections, Sn's valence shell holds 1.26 s and 3.08 p electrons, of which the p orbital along the axis of Vzz holds 1.07 electrons, and the two across it 1.00 each on average. These counts move charge from anions to cations, so they compare only between sites with like neighbours, and to about 0.03 electron. In our tests an imbalance of under 0.2 electron followed the gradient poorly. In a few test crystals an s electron was worth about +3.6 mm/s of shift, and a p electron −0.4."]}, "run_times": {"this_property": ["r²SCAN single point with electric field gradients (4 atoms, 14,112 k-points): 15 s on 16 vCPUs (AMD EPYC).", "r²SCAN single point with electric field gradients (4 atoms, 5,780 k-points): 23 s on 4 vCPUs (AMD EPYC).", "r²SCAN single point (4 atoms, 3,042 k-points): 18 s on 4 vCPUs (AMD EPYC).", "Together these used 6.7 vCPU-minutes."]}}